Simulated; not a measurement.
{"material": "amorphous B₄₆N₂₉C₂₅ at 2.186 g/cm³", "family": "covalent amorphous films", "design": {"base": "B", "second": "C", "second_percent": 25, "third": "N", "third_percent": 29, "fourth": null, "fourth_percent": 0, "packing": 65}, "nominal_atomic_percent": {"B": 46.0, "C": 25.0, "N": 29.0}, "method": "One cell of this glass, which learned potentials quenched from the melt and DFT then relaxed. One cell's values scatter about the glass's. Springs hindered gas molecules from forming while it was hot, and where there is Si they also hinder any O from bonding to C or H. The density is an input. So fast a quench leaves far more dangling bonds than a real film has, and the composition may really crystallise or unmix. VASP then calculated the cells in r²SCAN+rVV10 at one k-point, without spin. A cell counts as relaxed if no force is over 0.15 eV/Å. A learned potential proposes how the ions follow a strain or a field, and directions in which it slides are pinned. That can leave one cell's modulus a fifth too high. The moduli are Voigt's averages, an upper bound. Neighbours are counted within 0.4 Å of the sum of their covalent radii but not across four-membered rings, and their means are over the atoms other than hydrogen. The mean bond length averages each kind of bond's median, and leaves out bonds to hydrogen. The formation energy is from the elements' crystals and molecules, whose runs had their own cutoff and k-meshes, with no correction. The electrons' responses are plain r²SCAN's. The spectrum is of independent electrons on a finer mesh, with the empty bands raised by HSE06's shift. The index is at 633 nm, from ε∞ in a finite field, with that spectrum's dispersion. A defect's absorption can pull a cell's index below √ε∞.", "check_against_measurements": {"summary": "Against measurements on deposited films, at their measured densities, this method's mean error, and its root-mean-square error in a change, were: Young's modulus 15% high and 31% (9 cases, and 4 with no value); index 31% high and 76% (10 cases, and 7 with no value); dielectric constant κ 4% low and 23% (13 cases, and 1 with no value). Over amorphous materials of all sorts, they were 1% high and 2% for 50 bond lengths, and 1% high and 13% for 53 coordination numbers. The index did no better than predicting no change. No formation energy or thermal conductivity was compared.", "properties": {"Young's modulus": {"bar": "missed, with an error in a change of 31%, against a bar of 22% and 143% for predicting no change", "least_change_taken_as_resolved": "37%"}, "dielectric constant κ": {"bar": "missed, with an error in a change of 23%, against a bar of 15% and 40% for predicting no change", "least_change_taken_as_resolved": "27%"}, "mean bond length": {"bar": "missed, with an error in a change of 2.7% among films, against a bar of 2% and 22% for predicting no change", "least_change_taken_as_resolved": "4%"}, "mean coordination number": {"bar": "missed, with an error in a change of 13% (15% among films), against a bar of 10% and 69% for predicting no change", "least_change_taken_as_resolved": "17%"}}, "failed": {"refractive index": "an error in a change of 76%, against a bar of 3.5% and 18% for predicting no change"}}, "atoms_in_the_cell": {"B": 47, "C": 25, "N": 29}, "density_g_per_cm3": 2.186, "youngs_modulus_gpa": 194.863, "mean_coordination": 3.188, "mean_bond_length_angstrom": 1.501, "formation_energy_ev_per_atom": -0.332, "pressure_gpa": 2.504, "bulk_modulus_gpa": 141.093, "shear_modulus_gpa": 76.729, "hse06_gap_between_levels_at_gamma_ev": 1.011, "failures": ["It gave no response to a field. Its ε∞ was very uneven or far too large, as a level in the gap can make it, and is left out."], "structure_from_the_learned_potential": {"cubic_cell_side_angstrom": 9.735, "positions_angstrom": {"B": [[7.944, 7.602, 2.391], [9.166, 7.872, 4.945], [6.458, 8.993, 6.092], [3.576, 2.918, 2.97], [2.914, 0.654, 3.857], [2.632, 2.787, 7.186], [4.155, 6.329, 1.67], [3.454, 7.76, 9.473], [1.486, 8.614, 5.94], [6.899, 2.864, 2.743], [8.643, 4.275, 7.655], [3.088, 5.146, 8.672], [4.354, 3.95, 8.801], [2.221, 7.511, 7.922], [9.5, 5.942, 9.525], [3.407, 8.712, 2.078], [3.152, 4.231, 0.435], [8.463, 2.116, 0.137], [4.588, 1.525, 6.777], [8.963, 2.866, 5.675], [6.441, 5.858, 6.984], [1.223, 9.251, 9.42], [6.515, 0.682, 3.922], [0.006, 7.343, 7.238], [8.849, 1.924, 7.457], [1.89, 6.639, 1.734], [7.36, 0.155, 8.718], [4.683, 3.956, 2.221], [5.105, 6.697, 5.318], [1.19, 8.797, 3.429], [6.628, 3.788, 0.564], [6.306, 3.374, 7.64], [2.666, 1.038, 5.469], [6.857, 1.543, 6.061], [5.417, 9.112, 0.537], [3.874, 4.969, 6.393], [9.264, 2.143, 2.432], [2.819, 0.303, 7.751], [9.246, 8.271, 1.418], [2.072, 1.911, 9.61], [0.854, 0.632, 1.707], [7.272, 7.421, 6.739], [4.88, 0.897, 2.447], [7.261, 0.795, 1.416], [2.05, 2.804, 2.227], [5.235, 9.039, 8.033], [8.827, 4.094, 1.858]], "C": [[2.776, 5.076, 5.296], [1.311, 3.513, 6.602], [3.014, 5.906, 4.143], [0.515, 4.436, 4.423], [1.527, 4.391, 5.488], [0.849, 5.217, 3.301], [9.71, 3.224, 7.026], [5.746, 3.617, 9.069], [9.715, 8.34, 9.637], [9.521, 7.279, 8.777], [1.985, 6.028, 3.175], [7.243, 4.571, 7.208], [8.339, 3.703, 0.411], [6.391, 1.311, 2.632], [6.308, 7.626, 5.352], [5.074, 6.749, 2.819], [0.117, 5.133, 2.077], [8.771, 4.667, 9.132], [4.34, 6.498, 4.023], [9.113, 3.611, 4.395], [0.623, 5.958, 1.074], [6.425, 7.154, 2.861], [8.397, 3.264, 3.122], [6.935, 7.461, 4.127], [6.762, 8.944, 7.576]], "N": [[2.144, 0.068, 6.366], [5.044, 5.804, 6.427], [8.722, 7.479, 6.28], [6.42, 0.413, 5.2], [3.002, 6.569, 8.606], [2.463, 1.757, 8.275], [8.298, 1.335, 8.646], [5.905, 2.238, 6.803], [8.267, 7.706, 3.86], [2.327, 3.064, 0.789], [4.349, 0.282, 7.483], [3.47, 2.129, 6.068], [4.592, 9.447, 1.707], [0.922, 1.866, 2.532], [3.506, 4.197, 7.591], [3.952, 4.98, 1.423], [4.824, 8.297, 9.267], [3.105, 7.46, 1.247], [2.392, 8.805, 8.65], [1.44, 0.716, 0.432], [2.625, 9.135, 3.199], [3.878, 1.523, 3.23], [0.392, 9.079, 2.264], [1.384, 7.45, 6.791], [8.589, 1.338, 1.368], [6.697, 0.068, 0.318], [0.722, 8.459, 4.716], [8.266, 1.707, 6.149], [6.085, 3.77, 1.944]]}}, "structure_relaxed_by_dft": {"cubic_cell_side_angstrom": 9.735, "positions_angstrom": {"B": [[7.975, 7.591, 2.383], [9.136, 7.921, 4.961], [6.472, 8.991, 6.103], [3.568, 2.887, 2.912], [2.906, 0.63, 3.849], [2.64, 2.702, 7.153], [4.177, 6.337, 1.625], [3.452, 7.775, 9.481], [1.489, 8.607, 5.943], [6.897, 2.861, 2.743], [8.71, 4.249, 7.636], [3.035, 5.162, 8.654], [4.331, 3.945, 8.766], [2.218, 7.525, 7.923], [9.446, 5.979, 9.546], [3.403, 8.694, 2.084], [3.102, 4.248, 0.445], [8.464, 2.132, 0.129], [4.613, 1.502, 6.8], [8.914, 2.937, 5.692], [6.488, 5.825, 7.009], [1.218, 9.27, 9.406], [6.488, 0.681, 3.945], [9.724, 7.364, 7.244], [8.892, 1.899, 7.475], [1.895, 6.622, 1.709], [7.35, 0.149, 8.724], [4.68, 3.932, 2.155], [5.131, 6.631, 5.303], [1.171, 8.817, 3.451], [6.627, 3.823, 0.542], [6.313, 3.38, 7.663], [2.693, 1.002, 5.468], [6.872, 1.553, 6.104], [5.42, 9.092, 0.565], [3.883, 4.958, 6.378], [9.239, 2.185, 2.443], [2.849, 0.275, 7.753], [9.307, 8.242, 1.423], [2.061, 1.902, 9.597], [0.904, 0.639, 1.735], [7.26, 7.415, 6.788], [4.877, 0.881, 2.466], [7.24, 0.792, 1.445], [2.01, 2.826, 2.211], [5.25, 9.012, 8.073], [8.799, 4.103, 1.849]], "C": [[2.766, 5.076, 5.279], [1.351, 3.477, 6.591], [3.03, 5.889, 4.099], [0.507, 4.453, 4.422], [1.537, 4.4, 5.473], [0.859, 5.187, 3.27], [0.039, 3.216, 7.044], [5.713, 3.703, 9.059], [9.733, 8.349, 9.622], [9.482, 7.287, 8.779], [2.006, 6.006, 3.132], [7.293, 4.527, 7.254], [8.305, 3.711, 0.384], [6.373, 1.303, 2.663], [6.279, 7.638, 5.35], [5.105, 6.712, 2.786], [0.119, 5.114, 2.069], [8.79, 4.669, 9.102], [4.368, 6.44, 3.999], [9.069, 3.671, 4.408], [0.595, 6.006, 1.07], [6.446, 7.128, 2.839], [8.369, 3.318, 3.144], [6.917, 7.505, 4.119], [6.765, 8.936, 7.585]], "N": [[2.18, 0.045, 6.37], [5.093, 5.715, 6.407], [8.698, 7.516, 6.292], [6.444, 0.423, 5.233], [2.998, 6.572, 8.599], [2.473, 1.736, 8.268], [8.312, 1.332, 8.648], [5.91, 2.255, 6.836], [8.235, 7.768, 3.858], [2.273, 3.087, 0.771], [4.382, 0.26, 7.505], [3.508, 2.099, 6.059], [4.596, 9.419, 1.734], [0.898, 1.886, 2.545], [3.468, 4.23, 7.594], [3.973, 4.973, 1.375], [4.842, 8.27, 9.288], [3.117, 7.442, 1.246], [2.42, 8.8, 8.675], [1.448, 0.719, 0.444], [2.611, 9.111, 3.204], [3.839, 1.518, 3.208], [0.382, 9.122, 2.284], [1.365, 7.464, 6.815], [8.513, 1.418, 1.384], [6.682, 0.08, 0.33], [0.695, 8.496, 4.741], [8.277, 1.765, 6.168], [6.088, 3.739, 1.901]]}}, "run_times": ["melt and quenches on learned NEPs in LAMMPS, and an anneal on PET-MAD-S 1.6, 6 runs (99 to 101 atoms): 6,233 to 6,717 s each on 4 vCPUs (AMD EPYC).", "r²SCAN+rVV10 relaxation in VASP, 6 runs (99 to 101 atoms): 262 to 719 s each on 16 vCPUs (AMD EPYC).", "r²SCAN response to a field in VASP, 4 runs (99 to 101 atoms): 572 to 2,295 s each on 16 vCPUs (AMD EPYC, Intel Xeon).", "r²SCAN+rVV10 force constants in VASP, with no result: 370 s on 16 vCPUs (AMD EPYC).", "r²SCAN+rVV10 elastic constants in VASP, 6 runs (99 to 101 atoms): 378 to 636 s each on 16 vCPUs (AMD EPYC, Intel Xeon).", "HSE06 levels in VASP, 4 runs (99 to 101 atoms): 39 to 105 s each on 16 vCPUs (AMD EPYC, Intel Xeon).", "r²SCAN optical spectrum in VASP, 4 runs (99 to 101 atoms): 293 to 513 s each on 16 vCPUs (AMD EPYC).", "r²SCAN+rVV10 force constants in VASP, 3 runs (99 to 101 atoms): 329 to 702 s each on 16 vCPUs (AMD EPYC, Intel Xeon).", "a step, with no result: 6,625 s on 16 vCPUs (AMD EPYC)."]}